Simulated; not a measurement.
{"formula": "SbTe", "space_group": "Imm2", "property": "relaxed structure and formation energy", "method": {"name": "r²SCAN+rVV10", "program": "dft", "known_error": "On layered crystals in our tests, it missed measured formation enthalpies by 0.08 eV per atom and volumes by 1.9% on average. Its competing phases and elements may have used any of our builds. Put on one zero, their energies agreed within 0.13 meV per atom in nine of ten, but about one magnetic run in fifty ended in another state."}, "notes": ["The values with spin–orbit coupling rest on a further run, with no atom moved. All the others leave it out.", "The hull is built from a list of measured and predicted phases of these elements, in the same method. Most of those were relaxed by a learned potential and then loosely by DFT, which in a few left the potential's cell as it was.", "The formation energy is relative to rhombohedral Sb and trigonal Te."], "caution": "Some of these results are doubtful; see the notes after them.", "values": {"formation_energy_eV_per_atom": -0.03, "energy_above_hull_meV_per_atom": 79, "cohesive_energy_eV_per_atom": 2.68, "band_gap_eV": 0.0, "states_at_fermi_level_per_eV_per_atom": 0.03, "unenhanced_sommerfeld_coefficient_mJ_per_K2_per_mol_of_atoms": 0.07, "density_g_per_cm3": 6.07, "volume_Å3_per_atom": 34.12, "magnetic_order": "none", "formation_energy_with_spin_orbit_eV_per_atom": -0.029, "band_gap_with_spin_orbit_eV": 0.0, "states_at_fermi_level_with_spin_orbit_per_eV_per_atom": 0.014, "dimensions_of_bonding": 2, "is_polar": true, "nearest_neighbours_Å": {"Sb–Te": 2.88}, "neighbours": {"Sb": "4 Te (2 at 2.88 and 2 at 3.29 Å) and 1 Sb at 2.94 Å [SbTe₄, all to one side, with angles of 79, 89, 93 and 155°]", "Te": "4 Sb (2 at 2.88 and 2 at 3.29 Å, the nearest two 93° apart)"}, "lowest_mixture_of_other_formulas": [{"formula": "Sb8Te9", "space_group": "R-3m", "share_of_atoms": 0.944, "formation_energy_eV_per_atom": -0.115}, {"formula": "Sb", "share_of_atoms": 0.056}], "energy_above_that_mixture_meV_per_atom": 79}, "structure": {"cell": {"a": 4.185, "b": 15.048, "c": 4.334}, "sites": [["Sb", "4d", 0, 0.0976, 0], ["Te", "4d", 0, 0.3599, 0.0673]], "relaxed_in": "r²SCAN+rVV10", "before_relaxation": {"source": "a calculated one from the Alexandria database", "space_group": "Imm2", "cell": {"a": 4.222, "b": 15.539, "c": 4.348}, "sites": [["Sb", "4d", 0, 0.0956, 0], ["Te", "4d", 0, 0.3617, 0.0617]]}}, "notes_on_the_results": {"notes": ["DFT reaches this structure both by itself and after a learned potential has taken the relaxation's first steps. No distortion of lower symmetry was looked for, except any that an order of spins or orbitals brings, so the crystal may be unstable against one.", "Its filled and empty bands overlap or come close between the points of the k-mesh that was tried first. So its energy is from a series of denser meshes, the last two of which agree within 1 meV per atom.", "The states at the Fermi level are averaged over about 0.1 eV. Its bands overlap so little that this average may be what gives it most of them, so they and the Sommerfeld coefficient are only rough.", "Through its 4 Te, Sb shares edges with 4 Sb, and corners with 4 Sb (Sb–Te–Sb 155°).", "The strongest bonds, judged by their lengths, form layers, and the shortest contact between those is Sb–Te at 3.96 Å.", "Another structure of this formula, one from the Materials Project in space group P-3m1, lies 76 meV per atom below the crystal. That structure has a formation energy of −0.106 eV per atom and 32.1 Å³ per atom, and is listed with 12 atoms in its primitive cell. On its own mesh of k-points, that structure's gap is 0.1 eV in r²SCAN+rVV10 (a full calculation, which looks between those k-points, may find it up to 1 eV narrower, or closed). The Materials Project or the COD lists a sample in that space group.", "No moments survive from a start with parallel spins.", "It has no gap, as the valence and conduction bands overlap, by at least 0.06 eV.", "With spin–orbit coupling any gap is at most 0.05 eV.", "Its bands, in r²SCAN+rVV10, touch or overlap only slightly, and that functional can close a real gap."]}, "run_times": {"relaxation_and_ground_state": ["The learned potential PET-MAD, first guess at the structure, which DFT may not use (4 atoms): 15 s on 4 vCPUs (AMD EPYC).", "r²SCAN+rVV10 single point, 4 runs (4 atoms): from 8 s (120 k-points, light settings) to 11 s (64 k-points, spin-polarised) on 4 vCPUs (AMD EPYC), summing to 38 s.", "r²SCAN+rVV10 relaxation, 6 runs (4 atoms): from 12 s (64 k-points, 7 steps) to 34 s (288 k-points, 9 steps) on 4 vCPUs (AMD EPYC), summing to 2.4 min.", "r²SCAN+rVV10 single point with band energies, 3 runs (4 atoms, 160 k-points): from 11 s (bands at 29 k-points) to 23 s (bands at 185 k-points) on 4 vCPUs (AMD EPYC), summing to 48 s.", "r²SCAN+rVV10 single point with band energies (4 atoms, 160 k-points, bands at 1,011 k-points): 20 s on 16 vCPUs (AMD EPYC).", "r²SCAN+rVV10 relaxation (4 atoms, 1,728 k-points, 8 steps): 4.8 min on 4 vCPUs (Intel Xeon).", "r²SCAN+rVV10 relaxation (4 atoms, 4,608 k-points, 2 steps): 49 s on 16 vCPUs (Intel Xeon).", "r²SCAN+rVV10 single point (4 atoms, 4,608 k-points): 2.3 min on 4 vCPUs (Intel Xeon).", "r²SCAN+rVV10 single point with band energies, 5 runs (4 atoms, 336 k-points): from 17 s (bands at 50 k-points) to 59 s (bands at 70 k-points) on 4 vCPUs (Intel Xeon), summing to 3.2 min.", "r²SCAN+rVV10 single point with density of states (4 atoms, 1,125 k-points): 31 s on 4 vCPUs (Intel Xeon).", "r²SCAN+rVV10+SOC single point with density of states (4 atoms, 1,125 k-points): 5.5 min on 4 vCPUs (Intel Xeon).", "r²SCAN+rVV10+SOC single point with band energies, 2 runs (4 atoms, 1,125 k-points): 84 s (bands at 10 k-points) and 3.3 min (with a search for the band edges over many further k-points) on 4 vCPUs (Intel Xeon).", "Together these used 2.0 vCPU-hours."]}}